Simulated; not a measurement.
{"formula": "Ac2Fe3CoSi4", "space_group": "P-4m2", "property": "relaxed structure and formation energy", "method": {"name": "r²SCAN", "program": "dft", "known_error": "On magnetic metals in our tests, it missed measured formation enthalpies by 0.08 eV per atom and volumes by 2% on average."}, "notes": ["A learned potential took the relaxation's first steps, and DFT finished it. No distortion of lower symmetry was looked for, except any that an order of spins or orbitals brings, so the crystal may be unstable against one.", "The values with spin–orbit coupling rest on a further run, with no atom moved and the spins started along c. All the others leave it out.", "The hull is built from a list of measured and predicted phases of these elements, in the same method. Most of those were relaxed by a learned potential and then loosely by DFT, which in a few left the potential's cell as it was.", "In our tests the cohesive energies of 22 transition metals missed by 0.4 eV per atom on average, and a compound carries its elements' errors in proportion.", "The states at the Fermi level are averaged over about 0.1 eV.", "A label such as Fe1 counts that element's sites, in the structure's order.", "Our list of phases has no other structure of this formula, so none was compared.", "r²SCAN puts the magnetic metals Cr, Fe and Co too low in energy beside many of their compounds, so one that has been made can seem unstable, most of all where that element is among its competing phases. In our tests, the formation energies of CoSb, Co₂P, Zr₂Co, HfCo₂, FeGe, FeSi and Cr₃Si lay about 0.1 to 0.2 eV per atom above measured ones, but those of Pt's alloys with Cr or Fe (CrPt₃, FePt, FePt₃ and Fe₃Pt) lay about as far below.", "Actinium has no stable isotope, so this crystal is radioactive.", "r²SCAN can give a metal moments that are too large, or that the real one lacks, and can choose the wrong order."], "caution": "Some of these results are doubtful; see the notes after them.", "values": {"formation_energy_eV_per_atom": -0.425, "energy_above_hull_meV_per_atom": 42, "cohesive_energy_eV_per_atom": 4.87, "band_gap_eV": 0.0, "states_at_fermi_level_per_eV_per_atom": 0.52, "unenhanced_sommerfeld_coefficient_mJ_per_K2_per_mol_of_atoms": 1.22, "density_g_per_cm3": 7.26, "volume_Å3_per_atom": 18.13, "magnetic_order": "antiferromagnetic", "kind_of_order_is_decided_in_this_method": true, "net_moment_μB_per_formula_unit": 0.0, "formation_energy_with_spin_orbit_eV_per_atom": -0.428, "band_gap_with_spin_orbit_eV": 0.0, "states_at_fermi_level_with_spin_orbit_per_eV_per_atom": 0.52, "dimensions_of_bonding": 3, "is_polar": false, "nearest_neighbours_Å": {"Co–Si": 2.32, "Fe–Si": 2.32, "Ac–Si": 3.31}, "neighbours": {"Ac": "10 Si at 3.31 to 3.76 Å, 6 Fe (2 at 3.35 and 4 at 3.36 Å), 2 Co at 3.35 Å and 4 Ac at 4.15 Å", "Fe1 and Fe2": "4 Si at 2.35 Å, 4 Fe at 2.93 Å and 4 Ac at 3.36 Å", "Fe3": "4 Si at 2.32 Å, 4 Co at 2.93 Å and 4 Ac at 3.35 Å", "Co": "4 Si at 2.32 Å, 4 Fe at 2.93 Å and 4 Ac at 3.35 Å", "Si1": "2 Fe at 2.32 Å, 2 Co at 2.32 Å, 1 Si at 3.11 Å and 4 Ac at 3.33 Å [1 more Ac at 3.68 Å]", "Si2": "4 Fe at 2.35 Å, 1 Si at 3.11 Å and 4 Ac at 3.31 Å [1 more Ac at 3.76 Å]"}, "lowest_mixture_of_other_formulas": [{"formula": "Ac2CoSi3", "space_group": "P6/mmm", "share_of_atoms": 0.6, "formation_energy_eV_per_atom": -0.633, "structure_is_by_analogy": true}, {"formula": "Fe3Si", "space_group": "Pm-3n", "share_of_atoms": 0.4, "formation_energy_eV_per_atom": -0.217, "structure_is_from": "our own calculations"}], "energy_above_that_mixture_meV_per_atom": 42}, "structure": {"cell": {"a": 4.146, "c": 10.55}, "sites": [["Ac", "2g", 0, 0.5, 0.2507], ["Fe", "1a", 0, 0, 0], ["Fe", "1b", 0.5, 0.5, 0], ["Fe", "1c", 0.5, 0.5, 0.5], ["Co", "1d", 0, 0, 0.5], ["Si", "2g", 0, 0.5, 0.5994], ["Si", "2g", 0, 0.5, 0.8943]], "relaxed_in": "r²SCAN", "before_relaxation": {"source": "a guess, made by putting other elements into another crystal's structure, and relaxing or resizing it with learned potentials", "space_group": "P-4m2", "cell": {"a": 4.07, "c": 10.509}, "sites": [["Ac", "2g", 0, 0.5, 0.247], ["Fe", "1a", 0, 0, 0], ["Fe", "1b", 0.5, 0.5, 0], ["Fe", "1c", 0.5, 0.5, 0.5], ["Co", "1d", 0, 0, 0.5], ["Si", "2g", 0, 0.5, 0.5976], ["Si", "2g", 0, 0.5, 0.9077]]}}, "notes_on_the_results": {"notes": ["The formation energy is relative to fcc Ac, ferromagnetic bcc Fe, ferromagnetic fcc Co (lower in r²SCAN than its usual form) and diamond Si.", "The Fe₃Si in the mixture lies 15 meV per atom below a measured form, which is in space group Fm-3m (COD 9015475).", "In its magnetic order, a distortion strains the crystal by up to 0.5%, which is averaged out in the structure that is given."]}, "run_times": {"relaxation_and_ground_state": ["The learned potential PET-OMat, first guess at the structure, which DFT may not use (10 atoms): 8 s on 4 vCPUs (AMD EPYC).", "r²SCAN single point, 30 runs (10 atoms): from 14 s (196 k-points, light settings) to 2.7 min (196 k-points, spin-polarised, light settings) on 4 vCPUs (AMD EPYC), summing to 30 min.", "r²SCAN single point, 29 runs (spin-polarised): from 34 s (20 atoms, 108 k-points, light settings) to 4.5 min (20 atoms, 98 k-points, light settings) on 16 vCPUs, summing to 38 min.", "r²SCAN relaxation, 8 runs: from 38 s (10 atoms, 256 k-points, 6 steps) to 4.5 min (10 atoms, 196 k-points, spin-polarised, 9 steps) on 16 vCPUs, summing to 19 min.", "r²SCAN relaxation, 2 runs (20 atoms, 135 k-points, spin-polarised, 12 steps): 17 to 20 min each on 32 vCPUs (AMD EPYC).", "r²SCAN relaxation, with its SCF unconverged, 2 runs (20 atoms, 135 k-points, spin-polarised, 3 steps): 5.5 to 9.8 min each on 16 vCPUs.", "r²SCAN single point with band energies (20 atoms, 288 k-points, bands at 150 k-points, spin-polarised): 4.1 min on 16 vCPUs (Intel Xeon).", "r²SCAN single point with density of states (20 atoms, 75 k-points, 600-point k-mesh for the density of states, spin-polarised): 2.5 min on 16 vCPUs (Intel Xeon).", "r²SCAN+SOC single point with density of states (20 atoms, 75 k-points, 600-point k-mesh for the density of states): 27 min on 16 vCPUs (Intel Xeon).", "Together these used 50 vCPU-hours."]}}